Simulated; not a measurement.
{"formula": "Pd12Ga3Sn", "space_group": "P4/mmm", "property": "relaxed structure and formation energy", "method": {"name": "r²SCAN", "program": "dft", "known_error": "On alloys and other crystals with few anions or none in our tests, it missed measured formation enthalpies by 0.05 eV per atom and volumes by 1.5% on average. Its competing phases and elements may have used any of our builds. Put on one zero, their energies agreed within 0.13 meV per atom in nine of ten, but about one magnetic run in fifty ended in another state."}, "notes": ["A learned potential took the relaxation's first steps, and DFT finished it. No distortion of lower symmetry was looked for, except any that an order of spins or orbitals brings, so the crystal may be unstable against one.", "The values with spin–orbit coupling rest on a further run, with no atom moved. All the others leave it out.", "The hull is built from a list of measured and predicted phases of these elements, in the same method. Most of those were relaxed by a learned potential and then loosely by DFT, which in a few left the potential's cell as it was.", "In our tests the cohesive energies of 22 transition metals missed by 0.4 eV per atom on average, and a compound carries its elements' errors in proportion.", "The states at the Fermi level are averaged over about 0.1 eV.", "A label such as Pd1 counts that element's sites, in the structure's order.", "The formation energy is relative to fcc Pd (ferromagnetic in r²SCAN, unlike the real metal; the moments lower that metal by about 10 meV per Pd atom), α-Ga and grey Sn.", "Our list of phases has no other structure of this formula, so none was compared.", "r²SCAN puts grey tin, the reference for Sn, about 0.1 eV per atom too far below white tin, the metal (against the real difference in Mehl et al., arXiv:2010.07168). So a metal's formation energy can be about 0.1 eV too high for each Sn atom, as our fit to measured intermetallics also finds, with a wide scatter. That changes its energy above the hull only where elemental Sn is a competing phase."], "structure": {"cell": {"a": 3.934, "c": 15.516}, "sites": [["Pd", "1a", 0, 0, 0], ["Pd", "1b", 0, 0, 0.5], ["Pd", "2g", 0, 0, 0.2455], ["Pd", "4i", 0, 0.5, 0.1224], ["Pd", "4i", 0, 0.5, 0.3683], ["Ga", "1c", 0.5, 0.5, 0], ["Ga", "2h", 0.5, 0.5, 0.2445], ["Sn", "1d", 0.5, 0.5, 0.5]], "relaxed_in": "r²SCAN", "before_relaxation": {"source": "a calculated one from the Alexandria database", "space_group": "P4/mmm", "cell": {"a": 3.964, "c": 15.715}, "sites": [["Pd", "1a", 0, 0, 0], ["Pd", "1b", 0, 0, 0.5], ["Pd", "2g", 0, 0, 0.2459], ["Pd", "4i", 0, 0.5, 0.1227], ["Pd", "4i", 0, 0.5, 0.3687], ["Ga", "1c", 0.5, 0.5, 0], ["Ga", "2h", 0.5, 0.5, 0.2445], ["Sn", "1d", 0.5, 0.5, 0.5]]}}, "values": {"formation_energy_eV_per_atom": -0.454, "energy_above_hull_meV_per_atom": 51, "cohesive_energy_eV_per_atom": 4.27, "band_gap_eV": 0.0, "states_at_fermi_level_per_eV_per_atom": 0.73, "unenhanced_sommerfeld_coefficient_mJ_per_K2_per_mol_of_atoms": 1.72, "density_g_per_cm3": 11.1, "volume_Å3_per_atom": 15.0, "magnetic_order": "none", "formation_energy_with_spin_orbit_eV_per_atom": -0.452, "band_gap_with_spin_orbit_eV": 0.0, "states_at_fermi_level_with_spin_orbit_per_eV_per_atom": 0.71, "dimensions_of_bonding": 3, "is_polar": false, "nearest_neighbours_Å": {"Pd–Ga": 2.73, "Pd–Pd": 2.73, "Pd–Sn": 2.78}, "neighbours": {"Pd1 and Pd3": "8 Pd at 2.73 to 2.74 Å and 4 Ga at 2.78 Å [cuboctahedron]", "Pd2": "4 Sn at 2.78 Å and 8 Pd at 2.84 Å [cuboctahedron]", "Pd4": "4 Ga at 2.73 Å and 8 Pd (2 at 2.73, 2 at 2.74 and 4 at 2.78 Å) [cuboctahedron]", "Pd5": "8 Pd (2 at 2.74, 4 at 2.78 and 2 at 2.84 Å), 2 Ga at 2.75 Å and 2 Sn at 2.84 Å [cuboctahedron]", "Ga1 and Ga2": "12 Pd at 2.73 to 2.78 Å [cuboctahedron]", "Sn": "12 Pd (4 at 2.78 and 8 at 2.84 Å) [cuboctahedron]"}, "shortest_distances_of_other_pairs_Å": {"Ga–Ga": 3.79, "Sn–Sn": 3.93, "Ga–Sn": 3.96}, "lowest_mixture_of_other_formulas": [{"formula": "Pd13Ga5", "space_group": "C2/m", "share_of_atoms": 0.675, "formation_energy_eV_per_atom": -0.558, "structure_is_from": "the Materials Project"}, {"formula": "Pd5Sn", "space_group": "Cmme", "share_of_atoms": 0.225, "formation_energy_eV_per_atom": -0.353, "structure_is_by_analogy": true}, {"formula": "Pd3Sn", "space_group": "Pm-3m", "share_of_atoms": 0.1, "formation_energy_eV_per_atom": -0.5, "structure_is_from": "the Materials Project"}], "energy_above_that_mixture_meV_per_atom": 51}, "notes_on_the_results": {"notes": ["No lower state came from starting with parallel or opposed spins."]}, "run_times": {"relaxation_and_ground_state": ["The learned potential PET-MAD, first guess at the structure, which DFT may not use (16 atoms): 16 s on 4 vCPUs (AMD EPYC).", "r²SCAN single point, 3 runs (16 atoms): from 16 s (196 k-points, light settings) to 22 s (243 k-points, light settings) on 4 vCPUs (Intel Xeon), summing to 59 s.", "r²SCAN single point, 10 runs: from 10 s (16 atoms, 243 k-points, spin-polarised, light settings) to 44 s (32 atoms, 98 k-points, spin-polarised, light settings) on 16 vCPUs, summing to 3.9 min.", "r²SCAN relaxation, 2 runs (16 atoms): 15 s (196 k-points, 5 steps) and 66 s (864 k-points, 4 steps) on 16 vCPUs (Intel Xeon).", "r²SCAN single point with band energies (16 atoms, 196 k-points, bands at 111 k-points): 29 s on 16 vCPUs (Intel Xeon).", "r²SCAN single point with density of states (16 atoms, 98 k-points, 784-point k-mesh for the density of states): 20 s on 16 vCPUs (Intel Xeon).", "r²SCAN+SOC single point with density of states (16 atoms, 98 k-points, 784-point k-mesh for the density of states): 47 s on 16 vCPUs (Intel Xeon).", "Together these used 1.9 vCPU-hours."]}}